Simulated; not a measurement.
{"fragment": "CH2CC", "formula": "C3H2", "face": "RhAl(110)", "about": "Part of a network of reactions for the thermal atomic layer deposition of RhAl on itself. The slab was cut from the crystal at rev-vdW-DF2's lattice (a = 2.990 Å), and is 6.4 Å thick, with its lowest 50% of atoms held and Al and Rh outermost. In rev-vdW-DF2 it had the lowest surface energy of 8 endings of 5 low-index faces that aren't polar, each in its smallest cell, at chemical potentials midway between those of the film's equilibria with its two neighbouring solids. In rev-vdW-DF2's tests of this slab with Cl, CO and an adatom, a finer k-mesh than the energies' moved an energy of adsorption by up to 0.04 eV (2.3%), a wider cell (where the site was the same) by 0.009 eV (0.5%), and more held layers by 0.06 eV (3.7%), where the percentages are of those energies' mean size.", "method": "Plane-wave PAW DFT. rev-vdW-DF2 made the structures and vibrations, from starts that learned potentials proposed, and r²SCAN+rVV10, optB88-vdW and RPBE are single points on those structures. optB88-vdW is close kin to rev-vdW-DF2, so their agreement shows little, and RPBE has no dispersion, so it binds large fragments too weakly. A star marks what is adsorbed. Each fragment is alone in its cell on a clean face, where a film that grows is crowded and rough. Energies are electronic, with no zero-point energy unless they say so. The slab is Al32Rh32, with its lowest 32 atoms held, in a cell of 1.01 nm² by 22.5 Å, with a dipole correction. Its k-mesh is 2×2 shifted for structures and 3×3 for energies, which are extrapolated from a Gaussian smearing of 0.2 eV. Each energy had a search for lower electronic states. rev-vdW-DF2's also tested for a magnet, and the other methods have spin only where it found one. Free molecules and solids were relaxed in rev-vdW-DF2 too, in cells and meshes of their own, and each method has one cutoff for them and the slab. Atoms count as bonded within 1.22 times the sum of their covalent radii plus 0.1 Å, and hollows of different stacking aren't told apart. Wavenumbers are with the slab held still, so by the reduced mass the stretch of a bond to one of its atoms is too low, by up to about half where that atom is much the lighter.", "search": "The learned potential PET-MAD relaxed 112 starts, which were made by docking it at random sites. It then tried 64 changes to the lowest. Another learned potential relaxed 144 more starts. DFT relaxed 5 of the proposed structures.", "known_errors": ["Against 9 binding energies of H, O and small molecules on Ru, Rh and Ir, derived from measurements, the mean absolute error was 0.33 eV (29% of the mean size) in rev-vdW-DF2, 0.49 (43%) in r²SCAN+rVV10, 0.33 (29%) in optB88-vdW and 0.29 (25%) in RPBE. In rev-vdW-DF2, all of them were too strong. RPBE's error is mostly that of NH₃ and two alkanes, which it binds too weakly or not at all. In rev-vdW-DF2, 7 differences between them of over 0.2 eV (0.61 on average) were 25% off, and 100% had the right sign. So rev-vdW-DF2 missed our pass mark (0.2 eV and 25%, with differences under 50% off and 85% right in sign). Trends between faces are barely tested. No measured case had a halogen, a precursor or a large ligand, or was on Mo or a compound.", "A random 75 early fragments were searched again, about three times as hard and from another seed. In rev-vdW-DF2 that found a state over 0.1 eV lower (3% of a mean formation energy) in 6 of them, by at most 0.8 eV. The larger ones among them had had about 50 to 65 starts on PET-MAD, where later ones have 112."], "formation_energy_eV": {"reaction": "3 CH4(g) → CH2CC* + 5 H2(g)", "rev-vdW-DF2": 4.42, "r²SCAN+rVV10": 4.76, "optB88-vdW": 4.47, "RPBE": 5.38, "range": "0.96 eV, 20% of their mean size (0.34 eV without RPBE)", "signs": "agree"}, "in_rev-vdW-DF2": {"bonded": "C to 2 Al and 1 Rh (×2); C to 1 Rh", "bonds_to_the_slab_Å": {"C1–Rh(s)": [1.98], "C1–Al(s)": [2.21, 2.21], "C2–Rh(s)": [2.22], "C2–Al(s)": [2.38, 2.38], "C3–Rh(s)": [2.2]}, "own_bonds_Å": {"C1–C2": 1.32, "C2–C3": 1.41, "C3–H4": 1.09, "C3–H5": 1.09}, "bader_charge_e": -1.11, "bader_charges_e": {"C1": -0.62, "C2": -0.57, "C3": -0.04, "H4": 0.06, "H5": 0.06}, "work_function_eV": {"clean": 5.05, "with_it": 4.73}, "d_band_centre_of_the_bonded_atoms_when_clean_eV": -1.61, "largest_move_of_a_slab_atom_Å": 0.16, "wavenumbers_cm-1": "132 241 243 280 363 367 470 646 846 966 987 1385 1657 3017 3095", "poses_and_their_eV_above_it_on_the_structures_mesh": [["C to 2 Al and 1 Rh (×2); C to 1 Rh", 0.0], ["C to 1 Al and 2 Rh; C to 1 Al and 1 Rh; C to 1 Al", 0.04], ["C to 1 Al and 2 Rh; C to 1 Al and 1 Rh; C to 1 Al", 0.11], ["C to 2 Al and 1 Rh; C to 1 Al and 1 Rh; C to 1 Rh", 0.15]], "structure_Å": "C1 0.00 0.00 1.25; C2 -1.05 0.74 1.54; C3 -2.09 1.48 2.14; H4 -1.82 2.42 2.62; H5 -2.89 0.91 2.62; Al(s) 0.39 1.72 -0.08; Al(s) -1.50 -0.94 -0.08; Rh(s) 1.17 -0.83 -0.12; Rh(s) -2.32 1.64 -0.04"}, "run_times": ["a search for a fragment's poses with the learned potential PET-MAD (69 atoms): 258 s on 16 vCPUs (Intel Xeon).", "relaxations with a learned potential, and not DFT (69 atoms): 8 s on one shared H100.", "rev-vdW-DF2 relaxation of a slab, 6 runs (64 to 69 atoms): 21 to 145 s each on 16 vCPUs (AMD EPYC, Intel Xeon).", "rev-vdW-DF2 single point on a slab, with a search for lower electronic states, 4 runs (64 to 69 atoms): 12 to 339 s each on 16 vCPUs (AMD EPYC, Intel Xeon).", "r²SCAN+rVV10 single point on a slab, with a search for lower electronic states, 2 runs (64 to 69 atoms): 55 to 143 s each on 16 vCPUs (AMD EPYC).", "optB88-vdW single point on a slab, with a search for lower electronic states, 2 runs (64 to 69 atoms): 19 to 37 s each on 16 vCPUs (AMD EPYC).", "RPBE single point on a slab, with a search for lower electronic states, 2 runs (64 to 69 atoms): 16 to 20 s each on 16 vCPUs (AMD EPYC).", "rev-vdW-DF2 force constants of an adsorbate by finite differences in the DFT code (69 atoms): 367 s on 16 vCPUs (AMD EPYC)."]}